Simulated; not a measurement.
{"formula": "PtP2S6", "space_group": "C2", "property": "Bader charges", "method": {"name": "r²SCAN+rVV10, with Bader's analysis of the density", "program": "our DFT code", "known_error": "In our tests on over 100 crystals, our DFT code's and VASP's mean charges of an element differed by 0.01 e in the median, and by about 0.3 e at most, in perchlorates, where our DFT code's match a calculation with all the electrons."}, "notes": ["A Bader charge is not an oxidation state: in a salt it's usually smaller, and in an alloy it also counts how the atoms share the space.", "Our own script averages the atoms' charges, and gives any maximum of the density on a bond between two like atoms of a non-metal or metalloid to those atoms.", "The values leave out spin–orbit coupling.", "The remaining notes are on the crystal's structure and ground state.", "The gap in r²SCAN+rVV10 is typically 20 to 30% too narrow, by our tests."], "values": {"mean_charges_e": {"Pt": 0.53, "P": 1.25, "S": -0.5}, "mean_basin_volumes_Å3": {"Pt": 16.2, "P": 10.9, "S": 24.8}}, "structure": {"cell": {"a": 5.784, "b": 10.016, "c": 6.705, "beta": 106.22}, "sites": [["Pt", "2a", 0, 0, 0], ["P", "4c", 0.0548, 0.6667, 0.1679], ["S", "4c", 0.2378, 0.8411, 0.2447], ["S", "4c", 0.2372, 0.1596, 0.2427], ["S", "4c", 0.2398, -0.0002, 0.7568]], "relaxed_in": "r²SCAN+rVV10", "starting_structure": "a calculated one from the Alexandria database"}, "ground_state": {"method": "r²SCAN+rVV10", "program": "our DFT code", "energy_above_hull_meV_per_atom": 8, "magnetic_order": "none"}, "run_times": {"this_property": ["Our DFT code, r²SCAN+rVV10 single point with Bader charges (9 atoms, 192 k-points): 26 s on 4 vCPUs (AMD EPYC)."]}}